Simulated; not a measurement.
{"guest": "Ga", "face": "Ru(0001)", "about": "Ga in place of Ru, from the face inwards. That bears on whether it gathers at the face of a growing film of Ru, or is buried in it. The face was cut from the crystal with a = 2.71, c = 4.28 Å.", "method": "Plane-wave PAW DFT in VASP 6.6.1, with its usual datasets at 450 eV. rev-vdW-DF2 made the structures, from the proposals of the learned potential PET-MAD. RPBE, BEEF-vdW and r²SCAN+rVV10 are single points on those, with all lengths scaled to each one's own lattice. The face is an ideal one, in a small cell with no other defect, and energies are electronic unless they say otherwise. The slab is Ru54, 10.6 Å thick with its lowest 18 atoms held, in a cell of 0.57 nm² by 24.2 Å. Its k-mesh is 3×3 for structures and 4×4 shifted for energies, which are extrapolated from a Gaussian smearing of 0.2 eV, and have a dipole correction. The slab's runs have no spin, and each state was tested for a magnet from one start in rev-vdW-DF2. Against rev-vdW-DF2's, lengths are +0.9% in RPBE, +0.8% in BEEF-vdW, -0.3% in r²SCAN+rVV10. The guest is counted from GaH3 less 3/2 H2, in the gas, and the atom that it replaces from solid Ru.", "search": "One Ru atom was replaced in each of 3 of its planes. At each site, PET-MAD relaxed 32 starts up to 1.5 Å off the site, and DFT the lowest one or two that stayed within 2.4 Å of it and left the other atoms on theirs. Any structure in which whole planes of the film had slid was set aside, even if lower, since these values are for the unfaulted film. The guest may be lower between the atoms, on top of the face, or where a neighbour has filled the site, none of which is sought here, and nor is any barrier.", "known_errors": ["Our check against measurements, mostly quoted ones, had only lone atoms in pure metals, with no halogen and only two on a lattice site. It added the interstitials' zero-point energies. For the deepest H's energy against the enthalpy of solution in the bulk, in 14 cases (H), rev-vdW-DF2 was off by a mean 0.11 eV (24% of their mean size), and by 21% in the changes between them, which met our mark. The first figure is 42% in RPBE, 52% in BEEF-vdW and 23% in r²SCAN+rVV10. For the face's state against the deepest, beside the enthalpy of segregation, in 15 cases (C, S, Si and H), rev-vdW-DF2 was off by a mean 0.29 eV (23% of their mean size), and by 56% in the changes between them, which missed our mark. The first figure is 25% in RPBE, 25% in BEEF-vdW and 30% in r²SCAN+rVV10. Those on a lattice site were off by 0.70 eV (50%) and 0.75 eV (79%), against measurements that we had marked beforehand as weak.", "In random samples, the differences between a case's states and tops moved by a mean 0.01 eV (1% of their mean size) and at most 0.10 eV, in 174 cases, with two more k-points each way in rev-vdW-DF2. Lone atoms' formation energies then moved by a mean 0.01 eV (1% of their mean size) and at most 0.14 eV, in 171 cases. The Bader charges' grid wasn't tested.", "Our DFT code, a second code with its own datasets, differed on the energies between states and tops by a mean 0.02 eV (1% of their mean size) and at most 0.14 eV, in 122 cases, and in r²SCAN+rVV10 by a mean 0.02 eV (1% of their mean size) and at most 0.15 eV, in 122 cases. It didn't repeat the formation energies.", "On lattice sites, a larger slab moved those differences in rev-vdW-DF2 by a mean 0.11 eV (13% of their mean size) and at most 0.53 eV, in 18 cases, and the formation energies by a mean 0.09 eV (5% of their mean size) and at most 0.59 eV, in 20 cases.", "Between the atoms, a larger slab moved those differences in rev-vdW-DF2 by a mean 0.08 eV (4% of their mean size) and at most 0.37 eV, in 9 cases, and the formation energies by a mean 0.05 eV (4% of their mean size) and at most 0.20 eV, in 9 cases.", "With three times the starts, on the same potential, 1 of 119 states and 1 of 15 tops were new or over 0.05 eV lower."], "sites": [{"site_under_the_outermost_atoms_Å": 0.0, "the_guest_lies": "in the site", "formation_energy_eV": {"rev-vdW-DF2": -3.02, "RPBE": -2.6, "BEEF-vdW": -2.85, "r²SCAN+rVV10": -3.19, "range": "0.59 eV, 20% of their mean size", "signs": "agree"}, "energy_over_that_at_4.2_Å_eV": {"rev-vdW-DF2": -1.54, "RPBE": -1.41, "BEEF-vdW": -1.43, "r²SCAN+rVV10": -1.53, "range": "0.13 eV, 9% of their mean size", "signs": "agree"}, "in_rev-vdW-DF2": {"move_off_the_site_Å": 0.23, "height_over_the_clean_face's_outermost_atoms_Å": 0.23, "nearest_neighbours_Å": {"Ru": [2.76, 2.76, 2.76, 2.77, 2.77, 2.77, 2.79, 2.79, 2.79]}, "bader_charge_e": 0.24, "largest_move_of_a_film_atom_Å": 0.05, "it_and_its_neighbours_Å": "Ga 0.00 0.00 0.23; Ru 1.38 -2.39 0.01; Ru 1.38 2.39 0.01; Ru -2.76 0.00 0.01; Ru -1.38 2.39 0.01; Ru 2.76 0.00 0.01; Ru -1.38 -2.39 0.01; Ru -1.34 0.78 -2.09; Ru 0.00 -1.55 -2.09; Ru 1.34 0.78 -2.09"}}, {"site_under_the_outermost_atoms_Å": 2.1, "the_guest_lies": "in the site", "formation_energy_eV": {"rev-vdW-DF2": -1.57, "RPBE": -1.27, "BEEF-vdW": -1.54, "r²SCAN+rVV10": -1.79, "range": "0.52 eV, 34% of their mean size", "signs": "agree"}, "energy_over_that_at_4.2_Å_eV": {"rev-vdW-DF2": -0.09, "RPBE": -0.09, "BEEF-vdW": -0.11, "r²SCAN+rVV10": -0.13, "range": "0.04 eV, 38% of their mean size", "signs": "agree"}, "in_rev-vdW-DF2": {"move_off_the_site_Å": 0.02, "height_over_the_clean_face's_outermost_atoms_Å": -2.08, "nearest_neighbours_Å": {"Ru": [2.61, 2.61, 2.61, 2.65, 2.65, 2.65, 2.74, 2.74, 2.74, 2.74, 2.74, 2.74]}, "bader_charge_e": 0.48, "largest_move_of_a_film_atom_Å": 0.04, "it_and_its_neighbours_Å": "Ga 0.00 0.00 -2.08; Ru 1.37 -0.79 0.00; Ru 0.00 1.58 0.00; Ru -1.37 -0.79 0.00; Ru -1.36 -0.79 -4.21; Ru 1.36 -0.79 -4.21; Ru 0.00 1.57 -4.21; Ru -1.38 2.37 -2.05; Ru 1.37 -2.38 -2.05; Ru 2.74 0.01 -2.05; Ru 1.38 2.37 -2.05; Ru -1.37 -2.38 -2.05; Ru -2.74 0.01 -2.05"}}, {"site_under_the_outermost_atoms_Å": 4.2, "the_guest_lies": "in the site", "formation_energy_eV": {"rev-vdW-DF2": -1.48, "RPBE": -1.18, "BEEF-vdW": -1.42, "r²SCAN+rVV10": -1.66, "range": "0.48 eV, 33% of their mean size", "signs": "agree"}, "in_rev-vdW-DF2": {"move_off_the_site_Å": 0.02, "height_over_the_clean_face's_outermost_atoms_Å": -4.21, "nearest_neighbours_Å": {"Ru": [2.67, 2.67, 2.67, 2.69, 2.69, 2.69, 2.75, 2.75, 2.75, 2.75, 2.75, 2.75]}, "bader_charge_e": 0.38, "largest_move_of_a_film_atom_Å": 0.04, "it_and_its_neighbours_Å": "Ga 0.00 0.00 -4.21; Ru 1.36 0.78 -6.38; Ru -1.36 0.78 -6.38; Ru 0.00 -1.56 -6.38; Ru -1.34 0.78 -2.02; Ru 1.34 0.78 -2.02; Ru 0.00 -1.55 -2.02; Ru 2.75 -0.01 -4.18; Ru 1.37 2.38 -4.18; Ru -1.37 2.38 -4.18; Ru 1.38 -2.38 -4.18; Ru -1.38 -2.38 -4.18; Ru -2.75 -0.01 -4.18"}}], "run_times": ["rev-vdW-DF2 single points on a crystal at several volumes in VASP (2 atoms): 370 s on 16 vCPUs (AMD EPYC).", "RPBE single points on a crystal at several volumes in VASP (2 atoms): 45 s on 16 vCPUs (AMD EPYC).", "BEEF-vdW single points on a crystal at several volumes in VASP (2 atoms): 384 s on 16 vCPUs (AMD EPYC).", "r²SCAN+rVV10 single points on a crystal at several volumes in VASP (2 atoms): 132 s on 16 vCPUs (AMD EPYC).", "a search with the learned potential PET-MAD, 4 runs (54 atoms): 34 to 48 s each on 16 vCPUs (AMD EPYC).", "rev-vdW-DF2 relaxation of a slab in VASP, with the learned potential PET-MAD choosing the steps, 5 runs (54 atoms): 1,000 to 1,495 s each on 16 vCPUs (AMD EPYC, Intel Xeon).", "rev-vdW-DF2 single point on a slab in VASP, with Bader's charges by critic2, 4 runs (54 atoms): 487 to 782 s each on 16 vCPUs (AMD EPYC, Intel Xeon).", "RPBE, BEEF-vdW and r²SCAN+rVV10 single points on a slab in VASP, 4 runs (54 atoms): 3,981 to 7,660 s each on 16 vCPUs (AMD EPYC, Intel Xeon).", "rev-vdW-DF2 test for spin in VASP, 4 runs (54 atoms): 1,291 to 2,623 s each on 16 vCPUs (AMD EPYC, Intel Xeon).", "rev-vdW-DF2 relaxation of a molecule, and its single points in four functionals, in VASP, 2 runs (2 to 4 atoms): 132 to 321 s each on 16 vCPUs (AMD EPYC)."]}